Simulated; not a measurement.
{"material": "amorphous Sc₀.₉Zr₀.₁O₁.₅₅ on Si", "family": "amorphous insulators on silicon, germanium and other cubic channels", "design": {"channel": "Si", "host": "Sc", "guest": "Zr", "share": 0.1, "nitrogen": 0}, "what": "one periodic stack of amorphous Sc₀.₉Zr₀.₁O₁.₅₅ and Si(001), with two interfaces", "formula": "Sc42Zr5O89Si88", "method": "A stack is periodic, with two abrupt interfaces on Si(001), and has no native oxide, interlayer, hydrogen or fixed charge. The insulator has just enough extra anions to take the electrons of the faces' cut bonds. The insulator was melted and quenched between the faces by the learned potential PET-MAD, with every mass set to 25 u, under restraints that keep the channel whole, its back bonds free of anions, the anions apart and the film unpolarised. Then r²SCAN relaxed it for up to about eight steps at one k-point, with the channel's inner planes held, and lined up the two sides by the potentials at their atoms. The insulator's edges are medians over 6 cells of the glass alone, which PET-MAD quenched and r²SCAN relaxed. They are from PBE0 with 1/ε∞ of exact exchange, in one snapshot of PET-MAD's zero-point and 300 K vibrations. The channel's edges are HSE06's at r²SCAN's lattice, with the valence edge raised as spin–orbit coupling raises r²SCAN's. The code is our DFT code, but for the channel's lattice and spin–orbit shift and the glass's ε∞, which are VASP's.", "check_against_measurements": {"summary": "This method failed its check, against internal photoemission from one group on 12 channels and photoemission from seven groups on silicon. Between channels, a change in the insulator's conduction edge over the channel's valence edge was 0.68 eV off (root mean square), where 0.5 was allowed and predicting no change gives 0.70. A change of insulator was 0.69 eV off for electrons, against 0.64, and 0.87 for holes, against 0.92. Without silica, both were about twice as far off as predicting no change. Against internal photoemission, the conduction edges of insulators other than silica lay 0.5 eV too low on silicon, on average, and 0.5 eV too high on germanium. Barriers for holes were 0.7 eV too high on average, and Al₂O₃'s and HfO₂'s on silicon 0.9 to 2.3 eV too high. Nine of the alloy channels weren't compared, SiGe among them. The channel's gap, which the barrier for electrons subtracts, is unchecked, as are the density, the permittivity and the bonds.", "properties": {}}, "caveats": ["The potential feels no long-range field, and it sets where the ions near the interface end up, and so the interface's dipole. Melting eight pairs again in r²SCAN moved their mean barriers by up to 0.7 eV, and the standard errors leave that out.", "A stack has a gap if r²SCAN gives it over 0.3 eV at its one k-point. The others are averaged in, and the mean is unsound if they are the majority.", "By our own rule, a cell is partly crystallised if its cations' strongest Bragg peak is over half a perfect crystal's. Glassy ones have 0.15 to 0.4 of it, and some lie between.", "The hybrid's gaps of these glasses can miss those of real films by about 2 eV either way. Silica's is 9.9 eV against a measured 8.9 (Afanas'ev and Stesmans, 2000)."], "against_photoemission": "This very pair wasn't compared. In the check's Sc₂O₃ on Si, the insulator's conduction edge over the channel's valence edge is 0.33 eV below one group's measured value, and the barrier for holes is 0.51 eV above what follows from that group's gap of the insulator. This design may miss by another amount.", "this_stack": {"electron_barrier_ev": 1.151, "hole_barrier_ev": 3.556, "r2scan_gap_at_one_k_point_ev": 1.072}, "mean_of_all_stacks": {"electron_barrier_ev": 1.635, "hole_barrier_ev": 3.072, "percent_with_a_gap": 100.0}, "partly_crystallised": false, "strongest_bragg_peak_of_the_cations": 0.347, "mean_atom_of_the_channel_faces": {"bonds_to_insulator_anions": 2.0, "bonds_to_insulator_cations": 0.0, "bonds_along_the_face": 0.0, "share_with_under_four_bonds": 0.0}, "largest_force_left_ev_angstrom": 0.08, "quench_ps": 13.8, "structure_from_learned_potential": {"lattice_angstrom": [[10.88, 0.0, 0.0], [0.0, 10.88, 0.0], [0.0, 0.0, 30.348]], "sites_fractional": [["Si", 0.0163, 0.0243, 0.4533], ["Si", 0.2351, 0.2268, 0.4581], ["Si", 0.9842, 0.4702, 0.4498], ["Si", 0.2772, 0.7735, 0.4518], ["Si", 0.5019, 0.9724, 0.4576], ["Si", 0.7733, 0.2729, 0.4416], ["Si", 0.5198, 0.5226, 0.4497], ["Si", 0.7368, 0.7196, 0.4485], ["Si", 0.1337, 0.3682, 0.4069], ["Si", 0.3857, 0.1227, 0.4127], ["Si", 0.1267, 0.8784, 0.4086], ["Si", 0.3784, 0.6303, 0.4049], ["Si", 0.6249, 0.3822, 0.4022], ["Si", 0.8821, 0.1245, 0.4021], ["Si", 0.6285, 0.8676, 0.4053], ["Si", 0.8822, 0.618, 0.4046], ["Si", 0.0063, 0.2516, 0.3585], ["Si", 0.255, 0.0029, 0.3625], ["Si", 0.0039, 0.7519, 0.3612], ["Si", 0.251, 0.5008, 0.361], ["Si", 0.4991, 0.2481, 0.3614], ["Si", 0.7503, 0.999, 0.36], ["Si", 0.5009, 0.7518, 0.3584], ["Si", 0.7521, 0.5034, 0.3577], ["Si", 0.125, 0.125, 0.3137], ["Si", 0.375, 0.375, 0.3137], ["Si", 0.125, 0.625, 0.3137], ["Si", 0.375, 0.875, 0.3137], ["Si", 0.625, 0.125, 0.3137], ["Si", 0.875, 0.375, 0.3137], ["Si", 0.625, 0.625, 0.3137], ["Si", 0.875, 0.875, 0.3137], ["Si", 0.0, 0.0, 0.2689], ["Si", 0.25, 0.25, 0.2689], ["Si", 0.0, 0.5, 0.2689], ["Si", 0.25, 0.75, 0.2689], ["Si", 0.5, 0.0, 0.2689], ["Si", 0.75, 0.25, 0.2689], ["Si", 0.5, 0.5, 0.2689], ["Si", 0.75, 0.75, 0.2689], ["Si", 0.125, 0.375, 0.2241], ["Si", 0.375, 0.125, 0.2241], ["Si", 0.125, 0.875, 0.2241], ["Si", 0.375, 0.625, 0.2241], ["Si", 0.625, 0.375, 0.2241], ["Si", 0.875, 0.125, 0.2241], ["Si", 0.625, 0.875, 0.2241], ["Si", 0.875, 0.625, 0.2241], ["Si", 0.0, 0.25, 0.1792], ["Si", 0.25, 0.0, 0.1792], ["Si", 0.0, 0.75, 0.1792], ["Si", 0.25, 0.5, 0.1792], ["Si", 0.5, 0.25, 0.1792], ["Si", 0.75, 0.0, 0.1792], ["Si", 0.5, 0.75, 0.1792], ["Si", 0.75, 0.5, 0.1792], ["Si", 0.125, 0.125, 0.1344], ["Si", 0.375, 0.375, 0.1344], ["Si", 0.125, 0.625, 0.1344], ["Si", 0.375, 0.875, 0.1344], ["Si", 0.625, 0.125, 0.1344], ["Si", 0.875, 0.375, 0.1344], ["Si", 0.625, 0.625, 0.1344], ["Si", 0.875, 0.875, 0.1344], ["Si", 0.0042, 0.0059, 0.0875], ["Si", 0.2446, 0.2488, 0.0859], ["Si", 0.0047, 0.4996, 0.0889], ["Si", 0.2543, 0.7468, 0.0868], ["Si", 0.498, 0.0001, 0.0867], ["Si", 0.7469, 0.249, 0.0897], ["Si", 0.496, 0.4991, 0.0879], ["Si", 0.7498, 0.7517, 0.0917], ["Si", 0.1172, 0.3764, 0.0382], ["Si", 0.3688, 0.1208, 0.0393], ["Si", 0.135, 0.8794, 0.0429], ["Si", 0.3752, 0.619, 0.0378], ["Si", 0.6164, 0.3654, 0.0439], ["Si", 0.8771, 0.1389, 0.0427], ["Si", 0.6276, 0.8682, 0.0442], ["Si", 0.8803, 0.6332, 0.0483], ["Si", 0.9473, 0.3036, 0.9918], ["Si", 0.2473, 0.0, 0.9887], ["Si", 0.9822, 0.7797, 0.0027], ["Si", 0.2618, 0.4743, 0.9907], ["Si", 0.4705, 0.2631, 0.9931], ["Si", 0.7731, 0.9841, 0.0043], ["Si", 0.5443, 0.7095, 0.9975], ["Si", 0.7473, 0.5058, 0.0104], ["O", 0.9671, 0.2614, 0.9413], ["O", 0.8426, 0.4178, 0.9802], ["O", 0.8508, 0.2029, 0.7384], ["Zr", 0.6786, 0.1486, 0.9081], ["O", 0.566, 0.1139, 0.6005], ["O", 0.5245, 0.3675, 0.6811], ["O", 0.1948, 0.7269, 0.8832], ["Sc", 0.2281, 0.2672, 0.5723], ["O", 0.2341, 0.2292, 0.7581], ["Zr", 0.827, 0.8176, 0.8007], ["O", 0.3789, 0.3795, 0.9788], ["Sc", 0.3695, 0.7922, 0.9075], ["Sc", 0.6585, 0.1667, 0.5387], ["O", 0.1678, 0.6267, 0.6595], ["O", 0.0543, 0.9279, 0.6044], ["O", 0.7143, 0.4579, 0.7288], ["Sc", 0.3105, 0.7652, 0.6989], ["O", 0.8744, 0.3711, 0.4621], ["O", 0.8756, 0.8816, 0.9883], ["Sc", 0.8044, 0.63, 0.7193], ["O", 0.2364, 0.7223, 0.5004], ["Sc", 0.1005, 0.0489, 0.6524], ["Sc", 0.6744, 0.8466, 0.5392], ["O", 0.0751, 0.1714, 0.5933], ["O", 0.0246, 0.1971, 0.8058], ["O", 0.7048, 0.6314, 0.587], ["Sc", 0.4744, 0.2652, 0.7941], ["O", 0.5534, 0.0478, 0.874], ["Sc", 0.3564, 0.28, 0.6949], ["Sc", 0.8333, 0.1991, 0.8095], ["O", 0.2765, 0.6967, 0.5864], ["O", 0.0431, 0.2795, 0.6748], ["O", 0.7743, 0.9286, 0.5826], ["O", 0.2676, 0.262, 0.5085], ["O", 0.0081, 0.5671, 0.8688], ["O", 0.7815, 0.7815, 0.4938], ["Sc", 0.4846, 0.3809, 0.8966], ["Sc", 0.3591, 0.0855, 0.8829], ["Sc", 0.1285, 0.7693, 0.6181], ["Sc", 0.5513, 0.6926, 0.6256], ["Sc", 0.8767, 0.5956, 0.6055], ["O", 0.528, 0.4141, 0.8324], ["O", 0.3154, 0.9696, 0.5814], ["O", 0.0451, 0.5195, 0.4945], ["O", 0.2078, 0.4474, 0.5813], ["Sc", 0.4859, 0.6002, 0.8337], ["O", 0.4011, 0.0906, 0.8095], ["Sc", 0.5303, 0.5254, 0.7191], ["Sc", 0.9148, 0.2535, 0.6236], ["O", 0.401, 0.42, 0.7542], ["Sc", 0.2144, 0.5432, 0.88], ["O", 0.1845, 0.9506, 0.7831], ["O", 0.4163, 0.8777, 0.7463], ["O", 0.9641, 0.9904, 0.5013], ["O", 0.9035, 0.0698, 0.6531], ["O", 0.1361, 0.0842, 0.9704], ["Sc", 0.3117, 0.5314, 0.6287], ["Sc", 0.3221, 0.0537, 0.7489], ["Sc", 0.0335, 0.1001, 0.9182], ["O", 0.8372, 0.6364, 0.9246], ["O", 0.0213, 0.6695, 0.577], ["O", 0.1688, 0.8674, 0.6785], ["O", 0.5264, 0.769, 0.861], ["Zr", 0.9823, 0.7437, 0.8957], ["O", 0.3864, 0.8731, 0.4727], ["Sc", 0.5833, 0.5165, 0.5465], ["O", 0.6815, 0.5623, 0.8652], ["Sc", 0.6724, 0.2713, 0.7158], ["O", 0.6235, 0.3431, 0.5585], ["O", 0.8177, 0.1611, 0.5736], ["O", 0.5199, 0.7685, 0.5639], ["Sc", 0.8192, 0.466, 0.898], ["O", 0.6749, 0.3371, 0.9066], ["Sc", 0.8603, 0.024, 0.7194], ["O", 0.0466, 0.0426, 0.7203], ["O", 0.6622, 0.2681, 0.7875], ["Sc", 0.5545, 0.309, 0.6186], ["Sc", 0.6939, 0.4651, 0.8012], ["Sc", 0.0461, 0.2282, 0.7378], ["O", 0.5736, 0.9911, 0.5058], ["O", 0.6343, 0.6156, 0.4672], ["O", 0.1975, 0.7077, 0.7486], ["O", 0.422, 0.6302, 0.6776], ["O", 0.8518, 0.3907, 0.8307], ["O", 0.8451, 0.6214, 0.7854], ["Sc", 0.2226, 0.7851, 0.8172], ["Sc", 0.1508, 0.5875, 0.5398], ["O", 0.3243, 0.9495, 0.9449], ["Sc", 0.4064, 0.0421, 0.628], ["O", 0.6521, 0.8782, 0.7802], ["O", 0.8052, 0.8053, 0.8658], ["O", 0.0102, 0.9352, 0.8889], ["O", 0.9188, 0.6107, 0.671], ["Sc", 0.1981, 0.2509, 0.8248], ["O", 0.8832, 0.8238, 0.7306], ["O", 0.1663, 0.1154, 0.8703], ["O", 0.5782, 0.6068, 0.7759], ["O", 0.4032, 0.5486, 0.894], ["O", 0.4746, 0.8699, 0.6585], ["O", 0.3394, 0.9038, 0.8554], ["O", 0.1264, 0.1237, 0.4614], ["O", 0.701, 0.2029, 0.4798], ["O", 0.0503, 0.4563, 0.743], ["O", 0.7213, 0.049, 0.96], ["Sc", 0.6789, 0.712, 0.9022], ["O", 0.3695, 0.252, 0.6196], ["O", 0.8291, 0.1362, 0.8721], ["O", 0.3596, 0.2701, 0.864], ["O", 0.2889, 0.0934, 0.6801], ["O", 0.2468, 0.427, 0.6833], ["O", 0.7245, 0.2495, 0.6512], ["O", 0.3098, 0.6198, 0.8145], ["O", 0.8766, 0.0014, 0.7933], ["Sc", 0.9459, 0.0205, 0.5643], ["O", 0.4896, 0.5187, 0.6032], ["Sc", 0.5095, 0.9285, 0.8238], ["Sc", 0.9819, 0.5006, 0.808], ["Sc", 0.0734, 0.8531, 0.7378], ["Zr", 0.0609, 0.4713, 0.674], ["O", 0.4653, 0.4857, 0.4974], ["O", 0.5231, 0.7616, 0.9477], ["Sc", 0.044, 0.0032, 0.827], ["Sc", 0.3536, 0.8252, 0.5459], ["O", 0.1644, 0.4323, 0.8218], ["O", 0.0238, 0.8038, 0.8131], ["Zr", 0.5855, 0.8651, 0.7151], ["O", 0.4815, 0.1772, 0.7326], ["O", 0.0455, 0.7376, 0.9574], ["O", 0.6529, 0.704, 0.6891], ["O", 0.4985, 0.2101, 0.943], ["Sc", 0.2417, 0.5086, 0.7631], ["O", 0.6478, 0.599, 0.9843], ["Sc", 0.7282, 0.06, 0.6288], ["O", 0.9472, 0.4323, 0.6173], ["O", 0.6839, 0.0067, 0.6937], ["O", 0.1978, 0.5064, 0.9446]]}, "structure_after_r2scan": {"lattice_angstrom": [[10.88, 0.0, 0.0], [0.0, 10.88, 0.0], [0.0, 0.0, 30.348]], "sites_fractional": [["Si", 0.014, 0.0236, 0.452], ["Si", 0.2318, 0.2256, 0.4567], ["Si", 0.9807, 0.4703, 0.4478], ["Si", 0.2747, 0.773, 0.4498], ["Si", 0.4973, 0.9722, 0.4555], ["Si", 0.7722, 0.273, 0.4403], ["Si", 0.5179, 0.5216, 0.4476], ["Si", 0.7333, 0.7199, 0.4473], ["Si", 0.1319, 0.3677, 0.4067], ["Si", 0.3838, 0.1237, 0.4123], ["Si", 0.1238, 0.8776, 0.4081], ["Si", 0.3761, 0.6295, 0.4041], ["Si", 0.6234, 0.381, 0.4015], ["Si", 0.8804, 0.1241, 0.4018], ["Si", 0.6266, 0.868, 0.4047], ["Si", 0.8799, 0.6195, 0.4042], ["Si", 0.0053, 0.2506, 0.3582], ["Si", 0.2538, 0.0023, 0.3621], ["Si", 0.0026, 0.7511, 0.3604], ["Si", 0.2494, 0.4992, 0.3603], ["Si", 0.4983, 0.2475, 0.3606], ["Si", 0.7497, 0.9986, 0.3594], ["Si", 0.5, 0.7511, 0.3578], ["Si", 0.751, 0.503, 0.3574], ["Si", 0.125, 0.125, 0.3137], ["Si", 0.375, 0.375, 0.3137], ["Si", 0.125, 0.625, 0.3137], ["Si", 0.375, 0.875, 0.3137], ["Si", 0.625, 0.125, 0.3137], ["Si", 0.875, 0.375, 0.3137], ["Si", 0.625, 0.625, 0.3137], ["Si", 0.875, 0.875, 0.3137], ["Si", 0.0, 0.0, 0.2689], ["Si", 0.25, 0.25, 0.2689], ["Si", 0.0, 0.5, 0.2689], ["Si", 0.25, 0.75, 0.2689], ["Si", 0.5, 0.0, 0.2689], ["Si", 0.75, 0.25, 0.2689], ["Si", 0.5, 0.5, 0.2689], ["Si", 0.75, 0.75, 0.2689], ["Si", 0.125, 0.375, 0.2241], ["Si", 0.375, 0.125, 0.2241], ["Si", 0.125, 0.875, 0.2241], ["Si", 0.375, 0.625, 0.2241], ["Si", 0.625, 0.375, 0.2241], ["Si", 0.875, 0.125, 0.2241], ["Si", 0.625, 0.875, 0.2241], ["Si", 0.875, 0.625, 0.2241], ["Si", 0.0, 0.25, 0.1792], ["Si", 0.25, 0.0, 0.1792], ["Si", 0.0, 0.75, 0.1792], ["Si", 0.25, 0.5, 0.1792], ["Si", 0.5, 0.25, 0.1792], ["Si", 0.75, 0.0, 0.1792], ["Si", 0.5, 0.75, 0.1792], ["Si", 0.75, 0.5, 0.1792], ["Si", 0.125, 0.125, 0.1344], ["Si", 0.375, 0.375, 0.1344], ["Si", 0.125, 0.625, 0.1344], ["Si", 0.375, 0.875, 0.1344], ["Si", 0.625, 0.125, 0.1344], ["Si", 0.875, 0.375, 0.1344], ["Si", 0.625, 0.625, 0.1344], ["Si", 0.875, 0.875, 0.1344], ["Si", 0.0033, 0.0071, 0.0875], ["Si", 0.2419, 0.2501, 0.0863], ["Si", 0.0026, 0.5011, 0.0891], ["Si", 0.2529, 0.7477, 0.0873], ["Si", 0.4982, 0.9999, 0.0874], ["Si", 0.745, 0.2503, 0.0896], ["Si", 0.4948, 0.4991, 0.088], ["Si", 0.7487, 0.7523, 0.0919], ["Si", 0.1126, 0.3764, 0.0383], ["Si", 0.3678, 0.1211, 0.0409], ["Si", 0.1314, 0.8776, 0.0431], ["Si", 0.3717, 0.6192, 0.0384], ["Si", 0.6129, 0.365, 0.0435], ["Si", 0.8745, 0.1393, 0.0428], ["Si", 0.6252, 0.868, 0.0443], ["Si", 0.877, 0.633, 0.0482], ["Si", 0.9423, 0.3042, 0.9916], ["Si", 0.2451, 0.002, 0.992], ["Si", 0.9775, 0.7795, 0.0029], ["Si", 0.2573, 0.4755, 0.9924], ["Si", 0.4631, 0.2643, 0.9941], ["Si", 0.7706, 0.984, 0.0053], ["Si", 0.5397, 0.7091, 0.999], ["Si", 0.743, 0.5065, 0.0106], ["O", 0.96, 0.2599, 0.9409], ["O", 0.8374, 0.4183, 0.9793], ["O", 0.8436, 0.2063, 0.7394], ["Zr", 0.6673, 0.1493, 0.9106], ["O", 0.5645, 0.1231, 0.5976], ["O", 0.5174, 0.374, 0.6791], ["O", 0.1874, 0.732, 0.8855], ["Sc", 0.2214, 0.2701, 0.571], ["O", 0.2285, 0.226, 0.7625], ["Zr", 0.8115, 0.819, 0.8007], ["O", 0.3719, 0.3794, 0.9784], ["Sc", 0.3614, 0.7941, 0.9097], ["Sc", 0.6572, 0.1763, 0.5381], ["O", 0.1618, 0.6285, 0.661], ["O", 0.0515, 0.9313, 0.6038], ["O", 0.7031, 0.4604, 0.7288], ["Sc", 0.281, 0.7484, 0.7], ["O", 0.8719, 0.3714, 0.4613], ["O", 0.8749, 0.885, 0.9875], ["Sc", 0.7962, 0.6316, 0.7189], ["O", 0.2328, 0.7226, 0.4988], ["Sc", 0.0929, 0.0509, 0.6532], ["Sc", 0.6664, 0.8532, 0.5362], ["O", 0.07, 0.1735, 0.5948], ["O", 0.0122, 0.1981, 0.8083], ["O", 0.6988, 0.6273, 0.5895], ["Sc", 0.4608, 0.2608, 0.7922], ["O", 0.5409, 0.0476, 0.8776], ["Sc", 0.3496, 0.2812, 0.6906], ["Sc", 0.8193, 0.2014, 0.8096], ["O", 0.265, 0.7032, 0.5863], ["O", 0.0318, 0.277, 0.6774], ["O", 0.7681, 0.9303, 0.5811], ["O", 0.2628, 0.261, 0.5076], ["O", 0.9997, 0.5738, 0.8679], ["O", 0.7755, 0.7804, 0.4935], ["Sc", 0.4723, 0.3754, 0.8965], ["Sc", 0.3485, 0.0806, 0.8889], ["Sc", 0.1147, 0.7691, 0.6184], ["Sc", 0.5498, 0.698, 0.6234], ["Sc", 0.8702, 0.5896, 0.6059], ["O", 0.5129, 0.4107, 0.8317], ["O", 0.3182, 0.9726, 0.578], ["O", 0.0391, 0.5219, 0.4929], ["O", 0.2051, 0.4521, 0.5769], ["Sc", 0.476, 0.5987, 0.8357], ["O", 0.4139, 0.0772, 0.8027], ["Sc", 0.5196, 0.531, 0.7174], ["Sc", 0.9061, 0.2513, 0.6244], ["O", 0.3841, 0.4262, 0.7508], ["Sc", 0.2026, 0.5471, 0.8828], ["O", 0.1763, 0.9531, 0.7853], ["O", 0.3972, 0.8785, 0.7326], ["O", 0.9598, 0.9907, 0.5002], ["O", 0.8944, 0.0673, 0.6535], ["O", 0.1385, 0.0911, 0.9724], ["Sc", 0.3036, 0.5374, 0.6248], ["Sc", 0.3128, 0.051, 0.747], ["Sc", 0.0282, 0.0962, 0.9231], ["O", 0.8254, 0.6364, 0.9238], ["O", 0.0116, 0.6684, 0.5775], ["O", 0.1523, 0.8668, 0.6803], ["O", 0.5135, 0.7671, 0.8632], ["Zr", 0.968, 0.7463, 0.8962], ["O", 0.3825, 0.8729, 0.4709], ["Sc", 0.5746, 0.5257, 0.5446], ["O", 0.6665, 0.5623, 0.8652], ["Sc", 0.6611, 0.2726, 0.7146], ["O", 0.6247, 0.3526, 0.5575], ["O", 0.8143, 0.1618, 0.5737], ["O", 0.5162, 0.7568, 0.5583], ["Sc", 0.8035, 0.4652, 0.8979], ["O", 0.6622, 0.3393, 0.9074], ["Sc", 0.8514, 0.0283, 0.7199], ["O", 0.0395, 0.0454, 0.722], ["O", 0.6494, 0.27, 0.786], ["Sc", 0.5505, 0.3164, 0.6165], ["Sc", 0.6787, 0.4644, 0.8006], ["Sc", 0.0388, 0.2296, 0.7404], ["O", 0.5666, 0.993, 0.504], ["O", 0.6315, 0.6149, 0.4652], ["O", 0.18, 0.7046, 0.7523], ["O", 0.4148, 0.641, 0.6746], ["O", 0.8389, 0.3929, 0.831], ["O", 0.8345, 0.6228, 0.7855], ["Sc", 0.2109, 0.7901, 0.8206], ["Sc", 0.1419, 0.5921, 0.5377], ["O", 0.319, 0.9524, 0.9466], ["Sc", 0.4062, 0.0483, 0.6241], ["O", 0.6377, 0.8739, 0.7793], ["O", 0.7897, 0.8067, 0.8657], ["O", 0.9945, 0.938, 0.8908], ["O", 0.912, 0.6079, 0.6712], ["Sc", 0.1851, 0.2494, 0.8282], ["O", 0.8749, 0.8257, 0.7316], ["O", 0.1562, 0.1123, 0.8733], ["O", 0.5619, 0.603, 0.7766], ["O", 0.3921, 0.5417, 0.8947], ["O", 0.5137, 0.8869, 0.6463], ["O", 0.3328, 0.9084, 0.8574], ["O", 0.1245, 0.1216, 0.461], ["O", 0.701, 0.201, 0.4785], ["O", 0.0488, 0.4532, 0.7448], ["O", 0.7162, 0.0482, 0.961], ["Sc", 0.6663, 0.712, 0.9035], ["O", 0.3674, 0.251, 0.6171], ["O", 0.8083, 0.1368, 0.8709], ["O", 0.3542, 0.2562, 0.8622], ["O", 0.2808, 0.0957, 0.6778], ["O", 0.2372, 0.4191, 0.6735], ["O", 0.7175, 0.2512, 0.6505], ["O", 0.2984, 0.6239, 0.8177], ["O", 0.8641, 0.0027, 0.7939], ["Sc", 0.94, 0.0209, 0.5634], ["O", 0.4804, 0.5203, 0.6013], ["Sc", 0.509, 0.932, 0.8275], ["Sc", 0.9696, 0.5027, 0.8088], ["Sc", 0.0611, 0.8582, 0.7407], ["Zr", 0.0553, 0.4673, 0.6747], ["O", 0.4626, 0.4837, 0.4951], ["O", 0.5143, 0.7611, 0.949], ["Sc", 0.0286, 0.0057, 0.8296], ["Sc", 0.349, 0.8242, 0.5439], ["O", 0.1549, 0.4312, 0.8259], ["O", 0.0122, 0.8089, 0.8156], ["Zr", 0.5731, 0.8693, 0.711], ["O", 0.4723, 0.1846, 0.7291], ["O", 0.0361, 0.7359, 0.9567], ["O", 0.6439, 0.7031, 0.6899], ["O", 0.4866, 0.2086, 0.9436], ["Sc", 0.2317, 0.5095, 0.7695], ["O", 0.6432, 0.5999, 0.9844], ["Sc", 0.7171, 0.0547, 0.6287], ["O", 0.9466, 0.4289, 0.6177], ["O", 0.6769, 0.0164, 0.6963], ["O", 0.1901, 0.508, 0.9465]]}, "definitions": "The barrier for holes is the channel's valence edge less the insulator's, and that for electrons is the insulator's conduction edge less the channel's. By our own rule, the glass's valence edge passes over one filled level for every 20 anions, which in oxides usually puts it 0.2 to 0.7 eV under the highest, and with nitrogen can put it further. Its conduction edge passes over up to as many empty levels that are spread over fewer than ten atoms.", "run_times": ["r²SCAN and HSE06 on the channel's crystal in our DFT code (8 atoms): 26 s on 16 vCPUs (Intel Xeon).", "melt, quench and vibrations of the glass with PET-MAD, 6 runs (102 atoms): 2,577 to 2,705 s each on 4 vCPUs (AMD EPYC).", "r²SCAN relaxation of the glass in our DFT code, 6 runs (102 atoms): 102 to 229 s each on 16 vCPUs (AMD EPYC, Intel Xeon).", "levels of the glass in our DFT code, once with HSE06 and twice with dielectric-dependent PBE0, 6 runs (102 atoms): 208 to 728 s each on 16 vCPUs (AMD EPYC, Intel Xeon).", "melt and quench of the insulator on the channel with PET-MAD, 10 runs (224 atoms): 572 to 1,196 s each on 16 vCPUs (AMD EPYC, Intel Xeon).", "r²SCAN relaxation of the stack in our DFT code, 10 runs (224 atoms): 102 to 228 s each on 16 vCPUs (AMD EPYC, Intel Xeon)."]}